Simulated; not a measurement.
{"formula": "CdZnSe2", "space_group": "Cm", "property": "lattice thermal conductivity", "of": {"temperature_K": 600}, "method": {"name": "the phonons' Boltzmann equation with three-phonon, four-phonon and isotope scattering, and wave-like tunnelling between branches, on forces from r²SCAN+rVV10", "program": "The DFT code, phono3py 4.13 and FourPhonon 1.3, with our own scripts for the force constants", "known_error": "In our tests near 300 K, some in PBEsol, crystals that were too anharmonic for this method or had imaginary modes came out at 0.3 to 4 times the measured value."}, "notes": ["Cd and Zn are ordered here on sites with like surroundings, over which a real sample may mix them at random. The conductivity is the ordered model's. Scattering by disorder is left out, so the disordered alloy's may be several times lower, above all where it mixes unlike masses.", "An element's sites are numbered in the order in which the structure lists them.", "Wavevectors q are in the reciprocal axes of the conventional cell.", "The remaining notes are on the crystal's structure and ground state.", "The gap in r²SCAN+rVV10 is typically 20 to 30% too narrow, by our tests."], "caution": "Some of these results are doubtful; see the notes after them.", "values": {"conductivity_W_per_m_K": null}, "structure": {"cell": {"a": 13.726, "b": 4.123, "c": 7.23, "beta": 99.62}, "sites": [["Cd", "2a", 0, 0, 0], ["Cd", "2a", 0.2438, 0, 0.7335], ["Zn", "2a", 0.4926, 0, 0.484], ["Zn", "2a", 0.7485, 0, 0.2447], ["Se", "2a", 0.1949, 0, 0.0709], ["Se", "2a", 0.4381, 0, 0.7878], ["Se", "2a", 0.6731, 0, 0.5285], ["Se", "2a", 0.9295, 0, 0.3179]], "relaxed_in": "r²SCAN+rVV10", "starting_structure": "a calculated one from the Alexandria database"}, "ground_state": {"method": "r²SCAN+rVV10", "program": "dft", "energy_above_hull_meV_per_atom": 10, "magnetic_order": "none"}, "notes_on_the_results": {"notes": ["The conductivity isn't settled, since in displacements as large as thermal motion's at 600 K the cubic forces are 32.5% of the harmonic ones, and we trust force constants of the lattice at rest only up to 30%. Its phonons' widths are on average 4.9% of their frequencies. The fitted force constants give no imaginary phonon.", "The solution itself came to 2.14 W/(m K), as a mean over directions. That and the figures below may be far off, and count as no values. In our tests, crystals that were too anharmonic mostly came out at 0.4 to 0.9 times their measured conductivities, but CuI at 4 times. The force constants were fitted to the forces in 178 randomly displaced supercells, with Born charges found by perturbation theory with r²SCAN.", "By direction, the solution came to 2.08 W/(m K) along a, 2.18 along b and 2.16 along c.", "The heat capacity is 1.62 MJ/(m³ K). In displacements as large as classical thermal motion's, the cubic forces are 33% of the harmonic ones. The strongest bonds set that figure, which says little of a loosely held atom. Over all the modes, most of which carry little heat, the phonons' widths are on average 4.9% of their frequencies, and would be 3.2% without four-phonon scattering. Four-phonon collisions make 30% of the scattering of those that carry the heat.", "Half of the heat is carried by phonons below 29 cm⁻¹, and nine tenths below 89, in a spectrum that reaches 237. Half is carried by free paths of over 38 nm, in modes that hold 0.77% of the heat capacity. Half is carried by phonons that are faster than 1.9 km/s, and half by those that live longer than 20 ps. These medians follow whichever modes still carry the heat, so more scattering can raise them.", "By frequency, in steps of 20 cm⁻¹ from zero, the shares of the heat are 25, 43, 12, 8, 5 and 4%, with 3% above 120. By branch, counted from the lowest at each wavevector, the first 6 carry 27, 29, 14, 4, 3 and 3%, and the other 18 together 20%.", "These are the 8 modes with the largest shares of the heat on this mesh of 1,350 wavevectors, each with its number of equivalent wavevectors, its frequency, speed and lifetime, and their joint share: branch 3 at q = (0, 0, 1/9), ×2, 21 cm⁻¹, 4.1 km/s, 57 ps, 2.7%; branch 3 at q = (1/5, 0, 0), ×2, 22 cm⁻¹, 4.4 km/s, 46 ps, 2.3%; branch 2 at q = (0, 1/15, 1/9), ×4, 15 cm⁻¹, 2.8 km/s, 52 ps, 2.0%; branch 3 at q = (1/5, 0, −1/9), ×2, 28 cm⁻¹, 4.2 km/s, 38 ps, 1.8%; branch 2 at q = (0, 0, 1/9), ×2, 11 cm⁻¹, 2.1 km/s, 130 ps, 1.7%; branch 2 at q = (1/5, 1/15, 0), ×4, 17 cm⁻¹, 2.5 km/s, 56 ps, 1.7%; branch 2 at q = (1/5, 0, 0), ×2, 9 cm⁻¹, 1.8 km/s, 190 ps, 1.6%; branch 1 at q = (0, 0, 1/9), ×2, 10 cm⁻¹, 2.0 km/s, 140 ps, 1.6%. The modes nearest Γ also stand for the longer waves that the mesh misses, so their shares, and those of the lowest frequencies, depend on the mesh. The four-phonon rates are sampled at random, so the lifetime and share of a mode that is scattered mostly that way can be far off.", "It would be 52% higher without four-phonon scattering, 1% higher with one isotope of each element, and 1% lower by relaxation times, which treat every collision as resisting the flow. Tunnelling between modes gives 7% of it, or 0.16 W/(m K), which is left out of the shares of the heat above. Our own correction for the longest sound waves, which phono3py's mesh samples poorly, gives 12% of the conductivity. In grains of 100 nm, whose walls scatter every phonon, it is 1.47 W/(m K), or 69% as much. Of the heat in those grains, tunnelling aside, half is carried below 38 cm⁻¹ and nine tenths below 104, and the lowest three branches carry 58%. With the bulk crystal's tunnelling, the conductivity within such a grain is 1.34 W/(m K) along a, 1.65 along b and 1.43 along c. Tunnelling isn't calculated again for the mean values without four-phonon scattering, with one isotope of each element and in grains, but is held at 0.16 W/(m K).", "By the fitted force constants, the lowest optical mode at Γ is 34 cm⁻¹, moving the atoms mostly along b, with 63% of its kinetic energy on Cd (36% on Cd1 and 27% on Cd2) and 34% on Se (18% on Se2 and 13% on Se3); and the lowest mode of the waves that double the cell, at the zone-boundary point q = (1, 0, 0), is 30 cm⁻¹, moving the atoms mostly along b, with 56% of its kinetic energy on Cd (53% on Cd1) and 38% on Se (29% on Se2). Under 40 cm⁻¹ the fit can be off by tens of cm⁻¹, and can hide a weak instability.", "At 600 K its phonons are strongly damped. Heat then also shifts their frequencies, which is left out, and can change the value by a third or more.", "A separate calculation of its harmonic spectrum, by frozen waves, found no imaginary mode at its own wavevectors.", "The remaining notes are on the crystal's structure and ground state.", "Another structure of this formula, one built by analogy in space group I-42d, lies 5 meV per atom below the crystal."]}, "run_times": {"this_property": ["Drawing of randomly displaced supercells: 2 s on 4 vCPUs (AMD EPYC).", "r²SCAN+rVV10 single point, 142 runs: from 8 s (32 atoms, 2×2×2 k-mesh) to 47 s (40 atoms, 3×3×3 k-mesh) on 16 vCPUs, summing to 35 min.", "r²SCAN+rVV10 single point, 40 runs (24 atoms): from 16 s (2×2×2 k-mesh) to 33 s (12 k-points) on 4 vCPUs (AMD EPYC), summing to 16 min.", "r²SCAN DFPT permittivity and Born charges with their ground state (8 atoms, 128 k-points, 363-point k-mesh for the density and further k-points of its own for the field's response): 1.7 min on 16 vCPUs (AMD EPYC).", "phono3py and FourPhonon, phonon Boltzmann transport with three-phonon scattering and randomly sampled four-phonon processes, after a fit of force constants to given forces (8 atoms, 1,350 three-phonon q-points): 6.0 min on 16 vCPUs (AMD EPYC).", "Together these used 12 vCPU-hours."]}}